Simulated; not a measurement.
{"formula": "RuSnSb6", "space_group": "C2/m", "property": "Mössbauer parameters", "of": {"nucleus": "99Ru"}, "method": {"name": "r²SCAN+rVV10", "program": "dft", "known_error": "In our tests its isomer shifts missed 11 measured ones by 0.06 mm/s on average, of a range of 1.9."}, "notes": ["The parameters are for atoms at rest. Velocities are for the γ ray of 89.4 keV. The coupling is eQVzz, for the excited level's tabulated quadrupole moment Q of +231 mb (Stone, IAEA, INDC(NDS)-0833, 2021).", "The isomer shift is against Ru metal, from the density at the nucleus by a straight line that is fitted to the measured shifts of 11 sites. Four of those are complex ions, which we calculated in salts of our own choice. We haven't compared this nucleus's calculated couplings with measured ones.", "Spin–orbit coupling is left out, which can move the gradients at and beside Sn and Sb. In our tests it moved some heavy elements' by next to nothing, and Bi's in Bi₂Se₃ by over half."], "values": {"sites": {"Ru": {"isomer_shift_mm_per_s": -0.55, "quadrupole_coupling_mm_per_s": -0.13, "Vzz_1e21_V_per_m2": -1.64, "asymmetry": 0.71, "Vzz_axis": "at 14° to its shortest bond (to Sb)"}}}, "structure": {"cell": {"a": 13.707, "b": 9.569, "c": 9.778, "beta": 134.4}, "sites": [["Ru", "4e", 0.25, 0.25, 0], ["Sn", "4f", 0.25, 0.25, 0.5], ["Sb", "4i", 0.1293, 0, 0.2634], ["Sb", "4i", 0.1777, 0, 0.0213], ["Sb", "8j", 0.0212, 0.3509, 0.8717], ["Sb", "8j", 0.1452, 0.153, 0.6681]], "relaxed_in": "r²SCAN+rVV10", "starting_structure": "a calculated one from the Alexandria database"}, "ground_state": {"method": "r²SCAN+rVV10", "program": "dft", "energy_above_hull_meV_per_atom": 96, "magnetic_order": "none"}, "notes_on_the_results": {"notes": ["By Löwdin's projections, Ru's d orbitals hold 7.64 electrons, and dxy + dx²−y² − (dxz + dyz)/2 − dz² is −0.01, with z along the axis of Vzz. These counts move charge from anions to cations, so they compare only between sites with like neighbours, and to about 0.03 electron. A positive imbalance makes Vzz more positive, but uneven p orbitals, which aren't counted, often outweigh it."]}, "run_times": {"this_property": ["r²SCAN+rVV10 single point with electric field gradients, 2 runs (16 atoms): 26 s (192 k-points) and 89 s (448 k-points) on 16 vCPUs (Intel Xeon).", "r²SCAN+rVV10 single point (16 atoms, 192 k-points): 89 s on 16 vCPUs (Intel Xeon).", "Together these used 54 vCPU-minutes."]}}